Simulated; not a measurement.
{"material": "amorphous As₂₈Sb₈Te₄₀Se₂₄", "nominal_atomic_percent": {"As": 28.0, "Sb": 8.0, "Se": 24.0, "Te": 40.0}, "how_its_cells_were_made": "A learned potential (a NEP) cooled 6 melts of about 100 atoms (starting temperature 1200 K) at 0.7 K/ps, under 0.3 GPa, and another, PET-MAD, annealed them. VASP, in r²SCAN+rVV10 without spin, then relaxed each glass's atoms and volume at 0 K. The melts were cooled under a load, which was chosen to bring six trial glasses near their measured densities. So fast a quench leaves more disorder than a real glass has, and the composition may really crystallise or unmix.", "cell": "Number 1 of 6. One cell's values scatter about the glass's.", "atoms_in_the_cell": {"As": 28, "Sb": 8, "Se": 24, "Te": 40}, "structure": {"method": "A learned potential's quench, last relaxed in r²SCAN+rVV10 by our DFT code.", "cubic_cell_side_angstrom": 14.681, "positions_angstrom": {"As": [[0.47, 2.37, 14.18], [6.14, 9.79, 2.74], [3.31, 13.35, 6.03], [6.09, 10.42, 10.36], [13.81, 5.79, 14.59], [10.62, 5.15, 4.87], [5.05, 0.02, 13.11], [10.12, 12.1, 1.73], [8.94, 7.02, 7.09], [1.49, 6.4, 14.1], [7.28, 14.57, 1.13], [8.0, 2.81, 3.37], [7.53, 8.67, 8.3], [6.7, 1.67, 9.61], [9.33, 0.93, 6.62], [13.18, 10.37, 3.63], [12.08, 0.11, 8.93], [10.06, 3.0, 12.13], [2.72, 13.91, 1.97], [9.44, 12.18, 11.65], [9.63, 3.6, 1.67], [5.71, 9.35, 13.76], [13.22, 10.43, 9.28], [1.68, 13.5, 13.12], [13.69, 3.91, 12.93], [14.57, 13.44, 6.67], [8.68, 0.92, 12.71], [10.95, 9.31, 9.48]], "Sb": [[6.87, 12.66, 6.99], [2.21, 9.02, 2.68], [13.3, 6.43, 8.04], [0.95, 9.66, 6.35], [3.61, 13.77, 9.68], [12.8, 12.3, 13.66], [2.02, 5.91, 5.21], [0.68, 1.75, 9.24]], "Se": [[1.17, 7.08, 11.78], [6.8, 5.93, 10.53], [0.15, 0.62, 12.51], [7.49, 9.34, 11.98], [0.28, 13.77, 9.02], [10.92, 8.43, 7.21], [5.37, 13.06, 4.84], [8.19, 13.14, 2.81], [11.69, 2.89, 13.88], [9.47, 0.39, 0.25], [6.44, 13.03, 14.12], [3.47, 0.71, 7.37], [3.16, 8.15, 5.91], [6.21, 14.1, 10.28], [6.53, 1.96, 13.32], [1.19, 12.63, 0.63], [0.21, 11.82, 12.14], [12.87, 2.15, 9.94], [8.23, 4.7, 4.9], [3.46, 0.8, 0.28], [9.78, 0.93, 8.97], [0.18, 8.69, 8.85], [3.66, 11.84, 7.92], [9.2, 13.26, 6.0]], "Te": [[10.89, 10.35, 12.87], [10.1, 6.6, 14.05], [12.73, 9.31, 1.25], [10.18, 9.92, 3.14], [5.51, 6.92, 8.46], [7.08, 9.88, 6.07], [4.04, 11.49, 11.73], [11.94, 6.28, 10.59], [4.45, 4.52, 5.86], [2.64, 3.78, 13.69], [2.47, 5.65, 2.4], [9.21, 4.96, 8.72], [12.01, 13.24, 3.27], [4.57, 4.79, 11.49], [11.37, 14.02, 11.87], [5.36, 6.82, 14.6], [0.75, 9.14, 0.23], [6.68, 1.31, 6.98], [9.25, 6.18, 1.99], [14.1, 7.96, 4.68], [11.49, 3.08, 3.5], [5.56, 7.22, 2.69], [4.35, 2.87, 9.52], [14.53, 4.66, 2.22], [4.13, 10.76, 1.38], [11.47, 4.05, 7.24], [4.06, 8.83, 10.11], [1.0, 11.45, 3.72], [12.74, 0.59, 6.25], [9.77, 11.66, 9.07], [4.29, 2.43, 4.12], [13.52, 8.09, 11.99], [1.06, 4.98, 8.61], [7.77, 9.77, 0.69], [13.29, 0.47, 1.66], [0.88, 0.88, 3.12], [12.86, 11.38, 6.81], [8.29, 4.79, 13.09], [5.83, 3.48, 2.1], [0.16, 2.97, 6.72]]}}, "density": {"method": "The volume that VASP's r²SCAN+rVV10 gave after the learned potential's quench.", "known_error": "It was about 4% under the measured density in 32 chalcogenide glasses and films.", "g_per_cm3": 5.29}, "thermal_conductivity": {"method": "Calculated by the harmonic theory of Allen and Feldman, in r²SCAN+rVV10 without spin, by our plane-wave PAW DFT code. That relaxed the cell's atoms again at its volume, to 0.003 eV/Å, and found its force constants by perturbation theory, at 300 eV and Γ. They were interpolated to 4×4×4 wavevectors, with the long-ranged forces of the Born charges. A mode's diffusivity sums its couplings to the others by the heat flux, and we gave that sum's delta function a Gaussian's standard deviation of 0.31 meV, which is four spacings of the lower half of the modes. The modes have Bose–Einstein statistics, and the structure is frozen at every temperature. Anharmonicity, the long free paths of sound waves, any electrons' heat and a film's interfaces are left out.", "known_error": "It usually reads low, and it failed its check on changes. For about 35 chalcogenide glasses and films at room temperature, it gave a median of about 0.75 of the measured value, and 0.6 to 1.15 for eight in ten. Most bulk selenides read about 0.7, as did Ge₂Sb₂Te₅, the best-measured film, while one laboratory's films and two Te-rich glasses mostly read high. It followed the changes among bulk Ge–Ga–Se glasses, but among like tellurides it did worse than assuming none. Other temperatures are unchecked, and many such glasses soften or crystallise below 600 K.", "at_300_k_w_per_m_k": 0.132, "along_x_y_and_z_at_300_k_w_per_m_k": [0.144, 0.138, 0.114], "by_temperature_w_per_m_k": {"100 K": 0.123, "150 K": 0.128, "200 K": 0.13, "250 K": 0.131, "300 K": 0.132, "400 K": 0.133, "500 K": 0.133, "600 K": 0.133}}, "dielectric_response": {"method": "Perturbation theory in r²SCAN+rVV10 by our DFT code, on one shifted k-point, with the ions' part from the harmonic modes at Γ. One soft mode can dominate that part in a cell.", "known_error": "These weren't checked against measurements, and defect levels in a quenched cell's gap can inflate them. In 99 chalcogenide cells the electronic constant was a median 6% above that of a method in VASP, and the static one 9%. In this cell, the program warned that the k-points may be too few for this response.", "electronic_dielectric_constant": 13.7, "static_dielectric_constant": 27.3, "mean_born_charges_e": {"As": 1.54, "Sb": 3.46, "Se": -1.66, "Te": -0.77}}, "run_times": ["r²SCAN+rVV10 relaxation, perturbation theory with a field and Allen–Feldman sums in our DFT code (100 atoms): 1,183 s on 16 vCPUs (AMD EPYC)."]}